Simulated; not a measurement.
{"formula": "Gd2Co2I", "space_group": "P-6m2", "property": "relaxed structure and formation energy", "method": {"name": "r²SCAN", "program": "dft", "known_error": "On magnetic metals in our tests, it missed measured formation enthalpies by 0.08 eV per atom and volumes by 2% on average. Its competing phases and elements may have used any of our builds. Put on one zero, their energies agreed within 0.13 meV per atom in nine of ten, but about one magnetic run in fifty ended in another state."}, "notes": ["A learned potential took the relaxation's first steps, and DFT finished it. No distortion of lower symmetry was looked for, except any that an order of spins or orbitals brings, so the crystal may be unstable against one.", "The values with spin–orbit coupling rest on a further run, with no atom moved and the spins started along c. All the others leave it out.", "The hull is built from a list of measured and predicted phases of these elements, in the same method. Most of those were relaxed by a learned potential and then loosely by DFT, which in a few left the potential's cell as it was.", "In our tests the cohesive energies of 22 transition metals missed by 0.4 eV per atom on average, and a compound carries its elements' errors in proportion.", "The states at the Fermi level are averaged over about 0.1 eV.", "A label such as Co1 counts that element's sites, in the structure's order.", "r²SCAN can give a metal moments that are too large, or that the real one lacks, and can choose the wrong order."], "caution": "Some of these results are doubtful; see the notes after them.", "structure": {"cell": {"a": 4.008, "c": 8.585}, "sites": [["Gd", "2g", 0, 0, 0.211], ["Co", "1c", "1/3", "2/3", 0], ["Co", "1e", "2/3", "1/3", 0], ["I", "1d", "1/3", "2/3", 0.5]], "relaxed_in": "r²SCAN", "before_relaxation": {"source": "a calculated one from the Open Quantum Materials Database", "space_group": "P-6m2", "cell": {"a": 3.951, "c": 8.527}, "sites": [["Gd", "2g", 0, 0, 0.2088], ["Co", "1c", "1/3", "2/3", 0], ["Co", "1e", "2/3", "1/3", 0], ["I", "1d", "1/3", "2/3", 0.5]]}}, "values": {"formation_energy_eV_per_atom": -0.576, "energy_above_hull_meV_per_atom": 0, "cohesive_energy_eV_per_atom": 4.33, "band_gap_eV": 0.0, "states_at_fermi_level_per_eV_per_atom": 1.01, "unenhanced_sommerfeld_coefficient_mJ_per_K2_per_mol_of_atoms": 2.37, "density_g_per_cm3": 7.78, "volume_Å3_per_atom": 23.88, "magnetic_order": "antiferromagnetic", "kind_of_order_is_decided_in_this_method": false, "net_moment_μB_per_formula_unit": 0.0, "formation_energy_with_spin_orbit_eV_per_atom": -0.574, "band_gap_with_spin_orbit_eV": 0.0, "states_at_fermi_level_with_spin_orbit_per_eV_per_atom": 1.16, "dimensions_of_bonding": 3, "is_polar": false, "nearest_neighbours_Å": {"Co–Co": 2.31, "Gd–Co": 2.94, "Gd–I": 3.39}, "neighbours": {"Gd": "6 Co at 2.94 Å, 3 I at 3.39 Å and 1 Gd at 3.62 Å", "Co1": "3 Co at 2.31 Å and 6 Gd at 2.94 Å", "Co2": "3 Co at 2.31 Å and 6 Gd at 2.94 Å", "I": "6 Gd at 3.39 Å [distorted IGd₆ trigonal prism]"}, "lowest_mixture_of_other_formulas": [{"formula": "Gd2Co3", "space_group": "Cmce", "share_of_atoms": 0.6, "formation_energy_eV_per_atom": -0.099, "structure_is_by_analogy": true}, {"formula": "Gd4CoI5", "space_group": "P-1", "share_of_atoms": 0.4, "formation_energy_eV_per_atom": -1.215, "structure_is_by_analogy": true}], "energy_above_that_mixture_meV_per_atom": -31}, "notes_on_the_results": {"notes": ["Through its 3 I, Gd shares a face with 1 Gd, and corners with 12 Gd (Gd–I–Gd 72 to 140°). That count leaves out Co.", "The formation energy is relative to ferromagnetic hcp Gd, ferromagnetic fcc Co (lower in r²SCAN than its usual form) and solid I₂.", "Another structure of this formula, one from the Materials Project in space group P6_3/mmc, lies 2 meV per atom below the crystal, which counts as a tie, and has nearly the same volume.", "The magnetic order is undecided, since the lowest states are too close to rank with confidence.", "Spin–orbit coupling's change in the states at the Fermi level is so large that it may come from a sharp peak in the density of states, and is then unreliable."]}, "run_times": {"relaxation_and_ground_state": ["The learned potential PET-OMat, first guess at the structure, which DFT may not use (5 atoms): 8 s on 4 vCPUs (Intel Xeon).", "r²SCAN single point, 20 runs (spin-polarised): from 11 s (5 atoms, 108 k-points) to 2.2 min (10 atoms, 200 k-points, light settings) on 4 vCPUs (Intel Xeon), summing to 15 min.", "r²SCAN single point, 3 runs (10 atoms, 588 k-points, spin-polarised): 27 to 58 s each on 16 vCPUs (Intel Xeon), summing to 2.1 min.", "r²SCAN relaxation, 5 runs (spin-polarised): from 12 s (5 atoms, 1,176 k-points, 5 steps) to 51 s (10 atoms, 588 k-points, 5 steps) on 16 vCPUs, summing to 2.6 min.", "r²SCAN single point (5 atoms, 324 k-points, spin-polarised, light settings): 1.8 min on 4 vCPUs (Intel Xeon).", "r²SCAN single point with band energies (10 atoms, 588 k-points, bands at 96 k-points, spin-polarised): 45 s on 16 vCPUs (Intel Xeon).", "r²SCAN single point with density of states (10 atoms, 98 k-points, 784-point k-mesh for the density of states, spin-polarised): 20 s on 16 vCPUs (Intel Xeon).", "r²SCAN+SOC single point with density of states (10 atoms, 98 k-points, 784-point k-mesh for the density of states): 93 s on 16 vCPUs (Intel Xeon).", "Together these used 3.1 vCPU-hours."]}}